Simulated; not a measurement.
{"formula": "AsP", "space_group": "R3m", "property": "one free layer's structure and bands, and the energy to peel it off the crystal", "method": {"name": "r²SCAN+rVV10, with HSE06 for the gap that is marked so", "program": "dft", "known_error": "In our tests its exfoliation energies lay within the wide scatter of measurements for three crystals and 35% under the one measurement for a fourth, the gaps of 11 monolayers were on average a fifth narrower than tunnelling spectra give on a substrate (which itself narrows them), and the ionisation energies of three dichalcogenides were within 0.15 eV of the usual values on a substrate, so that with the narrow gaps their affinities came out 0.4 to 0.6 eV too large, while wide-gap BN's ionisation energy was 1.5 eV too small. Those tests were all without HSE06."}, "notes": ["Energies are for each Å² that the layer has in the crystal.", "A layer's two faces differ, and the crystal's layers all point one way, so the free layer's energy includes that of the field across it, which the crystal lacks.", "The layer is polar, so its ionisation energies and affinities are for its lower face and then its upper one, by the heights in its structure.", "The layer's values leave out spin–orbit coupling.", "The layer was relaxed with about 14 Å of vacuum between its images, keeping its symmetry, and wasn't tested for distortions or unstable vibrations. Its cell is converged to about 0.3% by its stress, with any steps made between relaxations in fixed cells.", "The space group and the ground state are the bulk crystal's, as are the sizes of the errors in the later notes, though their warnings about the method hold for the layer too."], "caution": "Some of these results are doubtful; see the notes after them.", "values": {"exfoliation_energy_meV_per_Å2": 13.9, "exfoliation_energy_meV_per_atom": 79, "exfoliation_energy_without_relaxing_the_layer_meV_per_Å2": 30.4, "layer_band_gap_eV": 2.14, "layer_gap_is_direct": false, "layer_least_direct_gap_eV": 2.44, "layer_valence_top_at": "Γ", "layer_conduction_bottom_at": "a point 0.7 of the way from Γ to M", "layer_band_gap_hse06_eV": 2.53, "layer_ionisation_energy_eV": [5.86, 6.34], "layer_electron_affinity_eV": [3.72, 4.19], "layer_step_in_vacuum_level_eV": 0.47, "layer_magnetic_order": "none", "layer_thickness_between_outermost_nuclei_Å": 1.3, "layer_strain_when_freed_percent": -5.9, "layer_spacing_in_the_crystal_Å": 3.34, "shortest_contact_between_layers_Å": 3.0}, "structure": {"free_layer": {"layer_group_in_its_standard_setting": "p3m1", "cell": {"a": 3.417, "b": 3.417, "gamma": 120.0}, "columns": ["element", "x", "y", "height_Å"], "atoms": [["As", 0.0, 0.0, -0.652], ["P", 0.3333, 0.6667, 0.652]], "relaxed_in": "r²SCAN+rVV10"}, "bulk_crystal": {"cell": {"a": 3.631, "c": 10.032}, "sites": [["As", "3a", 0, 0, 0], ["P", "3a", 0, 0, 0.4534]], "relaxed_in": "r²SCAN+rVV10", "starting_structure": "a calculated one from the Alexandria database"}}, "ground_state": {"method": "r²SCAN+rVV10", "program": "dft", "energy_above_hull_meV_per_atom": 71, "magnetic_order": "none"}, "notes_on_the_results": {"notes": ["Where the edges lie is less sure than the gap, since other valleys may come close.", "In HSE06, by the DFT code, at the same positions and without spin–orbit coupling or a dipole correction, the layer's gap is 2.53 eV, indirect by 0.39 eV. The crystal's gap in HSE06 is zero.", "The shortest contact between the crystal's layers is As–P, which may be partly a chemical bond, unlike those in the van der Waals crystals of our tests.", "The remaining notes are on the crystal's structure and ground state.", "Another structure of this formula, one from the Materials Project in space group C2/m, lies 46 meV per atom below the crystal."]}, "run_times": {"this_property": ["r²SCAN+rVV10 single point, 8 runs (2 atoms): from 7 s (225 k-points, cell with vacuum) to 32 s (4,500 k-points) on 4 vCPUs (Intel Xeon), summing to 2.4 min.", "r²SCAN+rVV10 single point (2 atoms, 4,500 k-points): 21 s on 16 vCPUs (Intel Xeon).", "r²SCAN+rVV10 relaxation in a fixed cell, 5 runs (2 atoms, 225 k-points, cell with vacuum): from 8 s to 11 s (both of those: 5 steps) on 4 vCPUs (Intel Xeon), summing to 45 s.", "r²SCAN+rVV10 single point with band energies, 2 runs (2 atoms, 49 k-points, cell with vacuum): 13 s (bands at 75 k-points) and 16 s (bands at 69 k-points) on 4 vCPUs (Intel Xeon).", "HSE06 single point with band energies, 2 runs (2 atoms): 10 s (432 k-points, bands at 8 k-points) and 20 s (98 k-points, bands at 4 k-points, cell with vacuum) on 16 vCPUs (Intel Xeon).", "Together these used 28 vCPU-minutes."]}}